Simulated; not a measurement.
{"formula": "YZrP", "space_group": "I4/mmm", "property": "plasma frequency and Fermi velocity", "method": {"name": "r²SCAN", "program": "The DFT code and BoltzTraP2 26.3.1", "known_error": "In our tests on 28 metals, its plasma frequencies missed the measured ones by 13% in the median and were mostly too high, most of all in the magnets Fe and FeSn, at 1.7 and 2.6 times the measured."}, "notes": ["BoltzTraP2 interpolated the bands from 1066 irreducible k-points. The sums over the Fermi surface are at 300 K, without spin–orbit coupling. The plasma frequency is Drude's, unscreened. All electrons are taken to have one mean free path λ, which isn't calculated. Correlations that make electrons heavier are left out.", "These are the figures of the magnetic order that is given, and can change much with that order."], "caution": "The crystal's structure or ground state is in some doubt; see the notes after the results.", "structure": {"cell": {"a": 4.011, "c": 15.608}, "sites": [["Y", "4e", 0, 0, 0.1787], ["Zr", "4c", 0, 0.5, 0], ["P", "4e", 0, 0, 0.3707]], "relaxed_in": "r²SCAN", "starting_structure": "a calculated one from the Alexandria database"}, "values": {"plasma_frequency_eV": 3.68, "rms_fermi_velocity_1e5_m_per_s": 4.05, "resistivity_times_mean_free_path_1e-16_ohm_m2": 16.4, "lowest_plasma_frequency_eV": 2.44, "highest_plasma_frequency_eV": 4.17, "resistivity_times_mean_free_path_along_best_axis_1e-16_ohm_m2": 13.3, "resistivity_times_mean_free_path_along_worst_axis_1e-16_ohm_m2": 31.8, "spin_polarisation_of_current_percent": 7}, "ground_state": {"method": "r²SCAN", "program": "dft", "energy_above_hull_meV_per_atom": 73, "magnetic_order": "ferromagnetic", "kind_of_order_is_decided_in_this_method": false}, "notes_on_the_results": {"notes": ["The plasma frequency is 4.17 eV in the ab plane and 2.44 along c, with a root mean square of 3.68.", "The resistivity times λ is 13.3 × 10⁻¹⁶ Ω m² in the ab plane and 31.8 along c, with a harmonic mean of 16.4.", "The mean plasma frequency is 2.69 eV for the majority spin and 2.51 eV for the minority spin, which add in squares. In these sums the two spins have 0.25 and 0.41 states per eV and atom, with root-mean-square velocities of 4.79 and 3.51 × 10⁵ m/s. With one relaxation time, the current's spin polarisation is 7%, in favour of the majority spin.", "The remaining notes are on the crystal's structure and ground state.", "The magnetic order is undecided, since the lowest states are too close to rank with confidence. DFT often gives a metal weak moments that the real one lacks, so this one's may not be real."]}, "run_times": {"this_property": ["r²SCAN single point with band energies, 7 runs (6 atoms, 784 k-points, spin-polarised): from 11 s (bands at 65 k-points) to 20 s (bands at 1,066 k-points) on 16 vCPUs (AMD EPYC), summing to 1.9 min.", "BoltzTraP2, band interpolation and Boltzmann transport, 4 runs (6 atoms, 9 bands): from 6 s (161 irreducible k-points) to 15 s (1,066 irreducible k-points) on 4 vCPUs (AMD EPYC), summing to 35 s.", "Together these used 33 vCPU-minutes."]}}